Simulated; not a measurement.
{"formula": "Sc5Pt4Si6", "space_group": "Immm", "property": "Bader charges", "method": {"name": "r²SCAN, with Bader's analysis of the density", "program": "our DFT code", "known_error": "In our tests on over 100 crystals, our DFT code's and VASP's mean charges of an element differed by 0.01 e in the median, and by about 0.3 e at most, in perchlorates, where our DFT code's match a calculation with all the electrons."}, "notes": ["Sites are numbered by element in the order of the structure's list, and are given only where an element's atoms differ by 0.05 e or more.", "A Bader charge is not an oxidation state: in a salt it's usually smaller, and in an alloy it also counts how the atoms share the space.", "Our own script averages the atoms' charges, and gives any maximum of the density on a bond between two like atoms of a non-metal or metalloid to those atoms.", "Electrons between the atoms, as in an electride, count as an atom's unless the density has a maximum there.", "The values leave out spin–orbit coupling."], "values": {"mean_charges_e": {"Sc": 1.59, "Pt": -1.7, "Si": -0.19}, "charges_of_unlike_sites_e": {"Si1": -0.51, "Si2": -0.03}, "mean_basin_volumes_Å3": {"Sc": 10.9, "Pt": 23.7, "Si": 16.5}}, "structure": {"cell": {"a": 4.001, "b": 9.363, "c": 13.259}, "sites": [["Sc", "2a", 0, 0, 0], ["Sc", "4h", 0, 0.1723, 0.5], ["Sc", "4i", 0, 0, 0.2748], ["Pt", "8l", 0, 0.2658, 0.1656], ["Si", "4j", 0.5, 0, 0.4118], ["Si", "8l", 0, 0.3748, 0.3506]], "relaxed_in": "r²SCAN", "starting_structure": "a calculated one, made by putting other elements into a structure from the Materials Project or the Crystallography Open Database and relaxing it with the learned potential PET-OMat"}, "ground_state": {"method": "r²SCAN", "program": "our DFT code", "energy_above_hull_meV_per_atom": 0, "magnetic_order": "none"}, "run_times": {"this_property": ["Our DFT code, r²SCAN single point with Bader charges (15 atoms, 400 k-points): 16 s on 16 vCPUs (AMD EPYC)."]}}